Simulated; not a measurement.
{"formula": "TiCoIrGa", "space_group": "F-43m", "property": "magnetic ordering temperature, exchange couplings and magnons", "method": {"name": "r²SCAN linear response, with a classical Monte Carlo", "program": "The DFT code and UppASD 6.0.2"}, "notes": ["The spins are turned slightly, with all the electrons free to relax, and the energy is mapped on E = −Σ J e·e over pairs of unit vectors, so a positive J favours parallel spins.", "The Curie–Weiss temperature is much rougher than an ordering temperature, and can have the wrong sign where couplings compete.", "A coupling's neighbours are the number of such pairs that an atom of its first site has, on average.", "The values leave out spin–orbit coupling.", "The remaining notes are on the crystal's structure and ground state.", "r²SCAN can give a metal moments that are too large, or that the real one lacks, and can choose the wrong order."], "caution": "Some of these results are doubtful; see the notes after them.", "structure": {"cell": {"a": 6.004}, "sites": [["Ti", "4a", 0, 0, 0], ["Co", "4c", 0.25, 0.25, 0.25], ["Ir", "4d", 0.75, 0.75, 0.75], ["Ga", "4b", 0.5, 0.5, 0.5]], "relaxed_in": "r²SCAN", "starting_structure": "a calculated one from the Alexandria database"}, "values": {"neel_temperature_K": 466, "mean_field_temperature_K": 613, "curie_weiss_temperature_K": 280, "model_keeps_the_order": true, "magnon_bandwidth_meV": 513, "fastest_magnon_speed_km_per_s": 73, "mean_spins_with_what_they_induce_μB": {"Co": 1.17}, "chief_couplings": [{"pair": "Co–Co", "distance_Å": 4.25, "neighbours": 12, "spins": "67% opposed", "J_meV": -5.0}, {"pair": "Co–Co", "distance_Å": 6.0, "neighbours": 4, "spins": "parallel", "J_meV": 22.3}, {"pair": "Co–Co", "distance_Å": 6.02, "neighbours": 2, "spins": "parallel", "J_meV": 25.6}, {"pair": "Co–Co", "distance_Å": 7.35, "neighbours": 24, "spins": "67% opposed", "J_meV": -0.5}, {"pair": "Co–Co", "distance_Å": 8.49, "neighbours": 12, "spins": "parallel", "J_meV": -0.6}, {"pair": "Co–Co", "distance_Å": 9.48, "neighbours": 16, "spins": "half opposed", "J_meV": 0.28}]}, "ground_state": {"method": "r²SCAN", "program": "dft", "energy_above_hull_meV_per_atom": 0, "magnetic_order": "antiferromagnetic"}, "notes_on_the_results": {"notes": ["In this calculation it is a metal.", "All of one atom's couplings add up to: Co +155 meV. In such a sum each counts as positive where it favours this order. The model fades them out between 12 and 24 Å, and each sum is of the faded ones, though the chief couplings are given whole. In the model, parallel spins lie 43 meV per spin above this order, with the structure held.", "In the model this order is stable against every small turn, so no spiral, canting or other order lies lower. But the DFT code, with all the couplings that its k-mesh gives and none faded out, warned that the order is unstable. So it is doubtful that the order holds, though the model keeps it.", "Moments this small change their size as they turn, which the model leaves out, so the temperatures may be wrong by a factor of two or more.", "The magnons are from linear spin-wave theory without anisotropy. The higher magnons would be broadened by the electrons' spin flips. The model holds these small moments at a fixed size, so its magnons may be far off.", "The response is on a k-mesh of 864 points, with a smearing of 0.1 eV.", "A metal's distant couplings converge slowly. In our test on 142 metals of up to 16 atoms, by the force theorem, a k-mesh 1.5 times as fine, with the couplings faded out by 36 Å, changed the mean-field temperature by a median 1%. It changed those stiffnesses and magnon speeds that we would give as values by a median 3%, and one in ten by over 14%, and it reversed the order's stability against small turns in 9 of the metals.", "The remaining notes are on the crystal's structure and ground state.", "The crystal's relaxation began in space group I-4m2 with 4 atoms in the primitive cell, and ended within 0.03 Å of the higher symmetry of space group F-43m."]}, "run_times": {"this_property": ["r²SCAN single point (8 atoms, 150 k-points, spin-polarised, light settings): 12 s on 4 vCPUs (AMD EPYC).", "r²SCAN single point with exchange couplings (8 atoms, 864 k-points, spin-polarised): 9.7 min on 8 vCPUs (Intel Xeon).", "UppASD, classical Heisenberg Monte Carlo temperature scan with the model's ground state and spin waves (2 spins and 1,058 couplings per cell, supercells of some thousands of spins): 6.8 min on 2 vCPUs (AMD EPYC).", "Together these used 92 vCPU-minutes."]}}